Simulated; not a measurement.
{"formula": "GeSe2", "space_group": "I-42d", "property": "surface energy and band edges", "of": {"face": "(1 1 0)", "termination": "half a plane of GeSe2, with GeSe2 at 2.04 Å beneath it as cut"}, "method": {"name": "r²SCAN+rVV10 on a slab, with HSE06 for the band edges that are marked so", "program": "dft", "known_error": "In our tests on ten faces, ionisation energies were on average 0.4 eV off in HSE06 and 0.8 in r²SCAN, and up to 1.1 and 1.7 too low (MgO), and seven faces' affinities 0.3 and 0.4 eV off on average, and up to 0.9 and 1.2; the surface energy is untested."}, "notes": ["The band edges are the crystal's own, and leave out the face's states in the gap.", "The cut leaves half of one plane on each side, and a face that ends in a whole plane can have very different values.", "The cut breaks 5.1 Ge–Se (2.37 Å) bonds per nm², for the two new faces together.", "The slab is bare and stoichiometric. A learned potential (PET-OMat) chose its cut and starting positions, from which r²SCAN+rVV10 relaxed it, with its middle held. A reconstruction may have been missed.", "The remaining notes are on the crystal's structure and ground state.", "The gap in r²SCAN+rVV10 is typically 20 to 30% too narrow, by our tests."], "caution": "Some of these results are doubtful; see the notes after them.", "structure": {"cell": {"a": 5.798, "c": 9.629}, "sites": [["Ge", "4a", 0, 0, 0], ["Se", "8d", 0.2474, 0.25, 0.125]], "relaxed_in": "r²SCAN+rVV10", "starting_structure": "a calculated one from the Materials Project", "slab": {"atoms": 72, "thickness_A": 24.6, "surface_cell": {"a": 8.2, "b": 9.63, "gamma": 90.0}}}, "values": {"surface_energy_J_per_m2": 0.48, "ionisation_energy_eV": 6.11, "electron_affinity_eV": 4.31, "ionisation_energy_hse06_eV": 6.43, "electron_affinity_hse06_eV": 4.05, "gap_at_face_eV": 1.65, "filled_surface_states_above_valence_top_eV": 0.14, "tensile_surface_stress_averaged_over_directions_N_per_m": 0.4, "outer_atoms_move_out_from_slab_middle_A": {"Se": -0.53, "Ge": -2.21}}, "ground_state": {"method": "r²SCAN+rVV10", "program": "dft", "energy_above_hull_meV_per_atom": 0, "magnetic_order": "none"}, "notes_on_the_results": {"notes": ["Relaxing forms new Se–Se bonds of 2.35 Å.", "It moves Ge atoms by up to 2.3 Å, so the values are of a face that has rearranged, and may no longer end as it was cut."]}, "run_times": {"this_property": ["The learned potential PET-OMat, first guess at the structure, which DFT may not use (6 atoms): 12 s on 4 vCPUs (Intel Xeon).", "The learned potential PET-OMat, screening and relaxations of candidate slabs, 3 runs (at most 128 atoms): from 59 s (1 face) to 6.8 min (13 faces) on 16 vCPUs (AMD EPYC), summing to 9.1 min.", "r²SCAN+rVV10 single point, 13 runs: from 36 s (12 atoms, 735 k-points) to 6.1 min (84 atoms, 6 k-points, cell with vacuum) on 16 vCPUs, summing to 32 min.", "r²SCAN+rVV10 single point, 5 runs: from 9 s (12 atoms, 54 k-points) to 45 s (6 atoms, 1,323 k-points) on 4 vCPUs (AMD EPYC), summing to 1.8 min.", "r²SCAN+rVV10 single point (84 atoms, 35 k-points, cell with vacuum): 14 min on 32 vCPUs (AMD EPYC).", "r²SCAN+rVV10 relaxation in a fixed cell, 6 runs (cell with vacuum): from 4.7 min (36 atoms, 6 k-points, 9 steps) to 20 min (84 atoms, 4 k-points, 6 steps) on 16 vCPUs (AMD EPYC), summing to 64 min.", "r²SCAN+rVV10 single point with band energies, 3 runs (cell with vacuum): from 6.0 min (60 atoms, 8 k-points, bands at 18 k-points) to 24 min (84 atoms, 6 k-points, bands at 17 k-points) on 16 vCPUs, summing to 47 min.", "r²SCAN+rVV10 single point with band energies (6 atoms, 75 k-points, bands at 1 k-point): 6 s on 4 vCPUs (AMD EPYC).", "HSE06 single point with band energies (6 atoms, 75 k-points, bands at 7 k-points): 38 s on 16 vCPUs (AMD EPYC).", "HSE06 single point, 2 runs (cell with vacuum): 29 min (60 atoms, 2 k-points) and 4.3 h (36 atoms, 6 k-points) on 16 vCPUs.", "HSE06 single point (48 atoms, 4 k-points, cell with vacuum): 12 min on 32 vCPUs (AMD EPYC).", "Together these used 131 vCPU-hours.", "These runs were for 4 cuts of its faces together."]}}